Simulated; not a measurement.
{"formula": "V2O3F3", "space_group": "P1", "property": "orbital make-up of the electronic states", "method": {"name": "r²SCAN+U (U = 1 eV on V), with Löwdin's projections of the states", "program": "our DFT code", "known_error": "In our tests on eleven compounds of Cr to Ni, VASP's U, which acts on other orbitals than our DFT code's, gave the d states 1 to 9 points more of the valence edge, in one made the lowest empty state another band's, and moved the d states' centre up by up to 0.4 eV and the anion's p down by up to 0.6 in the five where those were compared, while another choice of orbitals often changes a share by 10 to 60% of itself."}, "notes": ["Our DFT code projects the states on free atoms' orbitals, made orthogonal by Löwdin's method, and our own script averages over energy, so counts and shares are approximate.", "A shell's centre is the mean energy of the middle 80% of its filled states, over all its element's atoms, and its marks are the means around their 10% and 90% points. Its count includes its share of the bonds, so a formally empty shell has one too.", "What a shell has below the lowest energy that is counted, as in the 2s bands of N, O and F, is left out, so its count can be short.", "Energies are from the valence-band top, and states are counted down to −12 eV. A shell may have gaps between its marks, so its centre is a mean and needn't be a level. Weight in a distant band can pull a mark far out, and the centre too.", "The U lowers the filled states of the shell that it acts on and raises the empty ones, so these figures depend on its size.", "The shares of the highest filled and the lowest empty state are means over any states that are degenerate with them. Those within 0.3 eV can differ, since a flatter band nearby can outweigh that state.", "The rest of the states lies in shells that aren't named, such as most elements' outer s, or in no orbital, as between the atoms. Most metals' empty p shells aren't projected on, so their neighbours' counts and shares take in part of that weight.", "The remaining notes are on the crystal's structure and ground state.", "r²SCAN+U can choose the wrong magnetic order, or give one to a crystal that really has none.", "A U can give moments to a compound with one d electron that really has none, as it does the metal SrVO₃, and VO₂, whose ions really pair."], "caution": "The crystal's structure or ground state is in some doubt; see the notes after the results.", "structure": {"cell": {"a": 5.178, "b": 5.31, "c": 7.3, "alpha": 87.92, "beta": 89.1, "gamma": 89.82}, "sites": [["V", "1a", 0, 0, 0], ["V", "1a", 0.0071, 0.0899, 0.4665], ["V", "1a", 0.4883, 0.5782, 0.5012], ["V", "1a", 0.4985, 0.5092, 0.9669], ["O", "1a", 0.0997, 0.0467, 0.2516], ["O", "1a", 0.2452, 0.3349, 0.9541], ["O", "1a", 0.243, 0.7565, 0.5377], ["O", "1a", 0.6058, 0.5398, 0.752], ["O", "1a", 0.8197, 0.3333, 0.4528], ["O", "1a", 0.8239, 0.7543, 0.0344], ["F", "1a", 0.3131, 0.2522, 0.5373], ["F", "1a", 0.3277, 0.8295, 0.9536], ["F", "1a", 0.452, 0.5481, 0.2405], ["F", "1a", 0.7308, 0.2537, 0.0426], ["F", "1a", 0.7424, 0.8438, 0.4567], ["F", "1a", 0.9482, 0.049, 0.7407]], "relaxed_in": "r²SCAN+U (U = 1 eV on V)", "starting_structure": "a calculated one from the Materials Project"}, "values": {"filled_shells": {"V 3d": {"electrons_per_atom": 2.8, "centre_eV": -4.17, "lower_mark_eV": -6.4, "upper_mark_eV": -0.6}, "O 2p": {"electrons_per_atom": 4.6, "centre_eV": -3.5, "lower_mark_eV": -5.6, "upper_mark_eV": -2.0}, "F 2p": {"electrons_per_atom": 5.6, "centre_eV": -4.92, "lower_mark_eV": -6.7, "upper_mark_eV": -2.9}}, "shares_within_0.3_eV_of_the_valence_band_top_percent": {"V 3d": 76, "O 2p": 11, "F 2p": 11, "the rest": 1}, "shares_within_0.3_eV_of_the_conduction_band_bottom_percent": {"V 3d": 77, "O 2p": 16, "F 2p": 5, "the rest": 3}, "shares_of_the_highest_filled_state_percent": {"V 3d": 75, "F 2p": 12, "O 2p": 12, "the rest": 1}, "shares_of_the_lowest_empty_state_percent": {"V 3d": 79, "O 2p": 14, "F 2p": 5, "the rest": 2}, "other_spins_edge_below_the_valence_band_top_eV": 1.53, "other_spins_edge_above_the_conduction_band_bottom_eV": 0.13, "top_and_bottom_have_opposite_spins": false}, "ground_state": {"method": "r²SCAN+U", "program": "our DFT code", "energy_above_hull_meV_per_atom": 35, "magnetic_order": "ferromagnetic", "kind_of_order_is_decided_in_this_method": false}, "notes_on_the_results": {"notes": ["The remaining notes are on the crystal's structure and ground state.", "Another structure of this formula, one from the Materials Project in space group P1 too but with its atoms arranged differently, lies 23 meV per atom below the crystal.", "The magnetic order is undecided, since the lowest states are too close to rank with confidence.", "The gap depends on the order: in r²SCAN+U and on the same k-points, another state, with opposed spins and no net moment, has a gap that is 0.08 eV wider.", "The electrons with a U may settle in several states, and this is the lowest that a search found in this cell."]}, "run_times": {"this_property": ["Our DFT code, r²SCAN+U single point with density of states (16 atoms, 100 k-points, 968-point k-mesh for the density of states, spin-polarised): 6.2 min on 16 vCPUs (Intel Xeon)."]}}